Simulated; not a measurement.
{"formula": "Ti3MnB4", "space_group": "Pmmm", "property": "altermagnetism and spin splitting", "method": {"name": "r²SCAN", "program": "dft", "known_error": "Its classing of a given order agreed with a second analysis for all 137 antiferromagnets in our tests, so it is as sure as the calculated order and structure."}, "notes": ["The remaining notes are on the crystal's structure and ground state.", "r²SCAN can give a metal moments that are too large, or that the real one lacks, and can choose the wrong order."], "caution": "The crystal's structure or ground state is in some doubt; see the notes after the results.", "values": {"is_altermagnet": false, "largest_spin_moment_within_a_sphere_μB": 0.94}, "structure": {"cell": {"a": 3.017, "b": 3.164, "c": 8.154}, "sites": [["Ti", "1a", 0, 0, 0], ["Ti", "2s", 0.5, 0, 0.3203], ["Mn", "1g", 0, 0.5, 0.5], ["B", "2r", 0, 0.5, 0.2193], ["B", "2t", 0.5, 0.5, 0.1076]], "relaxed_in": "r²SCAN", "starting_structure": "a calculated one, made by putting other elements into a structure from the Materials Project or the Crystallography Open Database and relaxing it with the learned potential PET-OMat"}, "ground_state": {"method": "r²SCAN", "program": "dft", "energy_above_hull_meV_per_atom": 17, "magnetic_order": "antiferromagnetic", "kind_of_order_is_decided_in_this_method": false}, "notes_on_the_results": {"notes": ["In the calculated order, spins are parallel out to 7.01 Å, and opposed in all of the Mn–Mn pairs at 8.15 Å and in all at 8.69 Å. The real crystal's pattern can be another.", "It isn't an altermagnet, since a translation takes one spin's atoms to the other's, which makes the two spins' bands the same at every k-point. None of the orders that were searched is one.", "The remaining notes are on the crystal's structure and ground state.", "The magnetic order is undecided, since the lowest states are too close to rank with confidence."]}}